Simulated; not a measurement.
{"formula": "Sc4Au3Zn", "space_group": "R-3m", "property": "electric field gradients and quadrupole couplings", "method": {"name": "r²SCAN", "program": "dft", "known_error": "These runs use's own PAW data, which differ from the ground state's."}, "notes": ["The gradients are for atoms at rest. Vzz is the tensor's principal value of largest size. A coupling is the size of eQVzz/h, for the isotope's tabulated quadrupole moment Q (Stone, IAEA, INDC(NDS)-0833, 2021). A site's number counts its element's sites in the structure's order.", "Spin–orbit coupling is left out, which can move the gradients at and beside Au. In our tests it moved some heavy elements' by next to nothing, and Bi's in Bi₂Se₃ by over half."], "caution": "Some of these results are doubtful; see the notes after them.", "structure": {"cell": {"a": 4.759, "c": 23.504}, "sites": [["Sc", "6c", 0, 0, 0.1234], ["Sc", "6c", 0, 0, 0.3744], ["Au", "3a", 0, 0, 0], ["Au", "6c", 0, 0, 0.2425], ["Zn", "3b", 0, 0, 0.5]], "relaxed_in": "r²SCAN", "starting_structure": "a calculated one from the Alexandria database"}, "values": {"sites": {"Sc1": {"Vzz_1e21_V_per_m2": -0.25, "asymmetry": 0.0, "isotope": "45Sc", "quadrupole_coupling_size_MHz": 1.33, "highest_NQR_line_MHz": 0.284}, "Sc2": {"Vzz_1e21_V_per_m2": 0.36, "asymmetry": 0.0, "isotope": "45Sc", "quadrupole_coupling_size_MHz": 1.93, "highest_NQR_line_MHz": 0.414}, "Au1": {"Vzz_1e21_V_per_m2": 3.01, "asymmetry": 0.0, "Vzz_axis": "along c (towards a neighbouring Sc)", "isotope": "197Au", "quadrupole_coupling_size_MHz": 39.8, "highest_NQR_line_MHz": 19.9}, "Au2": {"Vzz_1e21_V_per_m2": 4.48, "asymmetry": 0.0, "Vzz_axis": "along c (towards a neighbouring Sc)", "isotope": "197Au", "quadrupole_coupling_size_MHz": 59.2, "highest_NQR_line_MHz": 29.6}, "Zn": {"Vzz_1e21_V_per_m2": -1.12, "asymmetry": 0.0, "isotope": "67Zn", "quadrupole_coupling_size_MHz": 3.32, "highest_NQR_line_MHz": 0.995}}}, "ground_state": {"method": "r²SCAN", "program": "dft", "energy_above_hull_meV_per_atom": 2, "magnetic_order": "none"}, "notes_on_the_results": {"notes": ["By Löwdin's projections in the DFT code, Au1's d orbitals hold 9.59 electrons, and dxy + dx²−y² − (dxz + dyz)/2 − dz² is −0.01, with z along the axis of Vzz; Au2's d orbitals hold 9.58 electrons, and dxy + dx²−y² − (dxz + dyz)/2 − dz² is 0.00, with z along the axis of Vzz. These counts move charge from anions to cations, so they compare only between sites with like neighbours, and to about 0.03 electron. A positive imbalance makes Vzz more positive, but uneven p orbitals, which aren't counted, often outweigh it.", "The gradient at Au1 and Au2 is less sure than the known error says. Those of linear gold(I) were 11 to 38% too small, and those of square-planar gold(III) up to 1.9 mm/s off, most of all where the measured one is near zero.", "At Sc1, Sc2 and Zn, a coarser mesh of k-points may change the gradient by up to a quarter, or by 0.04 × 10²¹ V/m² where it is small."]}, "run_times": {"this_property": ["r²SCAN single point with electric field gradients (8 atoms, 2,916 k-points): 57 s on 4 vCPUs (Intel Xeon).", "r²SCAN single point with electric field gradients on a coarser k-mesh as a check (8 atoms, 1,323 k-points): 75 s on 4 vCPUs (Intel Xeon).", "r²SCAN single point (8 atoms, 784 k-points): 19 s on 4 vCPUs (AMD EPYC).", "Together these used 10 vCPU-minutes."]}}